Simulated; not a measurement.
{"property": "XPS core-level shifts at a defect", "host": "wurtzite GaN", "formula": "GaN", "space_group": "P6_3mc", "defect": "As on a site of N next to F on a site of N", "symbol": "As_N–F_N(+2)", "charge": 2, "series": ["Core-level shifts of As in wurtzite GaN", "Core-level shifts of F in wurtzite GaN", "Core-level shifts of the host's atoms around a guest on a site of N next to F on a site of N in wurtzite GaN"], "method": "Every value is calculated by DFT, and not measured, in the plane-wave PAW program VASP 6.6.1. The cell has 156 sites, on a lattice from r²SCAN in our DFT code, with one mean-value k-point, a cutoff of 410 eV, a finer grid for the density than usual and the PAW files As_GW, F, Ga_d_GW and N. The start is the lowest state of this charge in an earlier search of many sites, shapes and spins, in r²SCAN and HSE06. Its relaxation is in the meta-GGA r²SCAN, as a closed shell. That state's bonds, charges and core levels are used to choose at most three atoms, within 5.5 Å of the defect. On that structure, r²SCAN, the screened hybrid HSE06 and the GGA PBEsol give each one's binding energy as the difference of two total energies (ΔSCF), without and with a whole core hole. Its electron leaves the cell, the valence electrons relax, and the atoms and the other core electrons are held. The hole has no spin, and there is no spin–orbit coupling. Such an energy holds a constant of the PAW file, so only its shift is given, from a reference in the same supercell. Our own code aligns each cell with the perfect one by its far atoms' core levels, and takes out the potential of a charged defect's images, as Kumagai and Oba's point charges (Phys. Rev. B 89, 195205) in the crystal's calculated static permittivity. Bader charges are from critic2, with the smooth valence density summed in the whole density's basins, so they can differ from all-electron ones. The warm-ups start from neutral atoms' density, which in a charged cell draws a harmless warning from VASP's mixer (BRMIX).", "definitions": "A positive shift is to a higher binding energy. It's that between two peaks of one sample, with one Fermi level, in the limit of few defects. A defect that moves the Fermi level also moves all the peaks together, which isn't counted. A charged defect's own potential is counted, with no screening by free carriers or by a nearby defect of the other sign. The initial-state part is from the Kohn–Sham core level in the ground state, and the screening part is the rest, which is negative where the electrons screen the hole better than at the reference. The final state is the one that an SCF with a closed shell reached, and there are no satellites, widths or intensities. Few atoms lie beside a dilute defect, so a shift doesn't show that its peak could be seen. A small v is a vacancy.", "lab_check": "This method missed its lab check, whose mark was a mean miss of 25%. On 36 shifts of a host's atom with one or two known bonds changed, r²SCAN's mean miss was 0.63 eV, or 56% of the measured shifts' mean size (59% in HSE06 and 52% in PBEsol). Of the 34 that were measured at 0.3 eV or more, it gave 33 the right sign and 1 almost no shift, but it gave the smaller shift of Si–H in silicon the wrong sign. All are lines of O, C, Si, Ge or As, so no metal's line was checked, and none was measured at a lone defect in a bulk crystal. They are of the same bond at a surface, at an interface or in a film, where its strain, screening and charge differ. Our shift was too large in 13 of the 14 where our defect was charged (mostly O–H), and too small in 15 of the 22 where it was neutral. On 6 shifts between two forms of a guest, mostly in heavily doped or implanted samples, r²SCAN's mean miss was 2.55 eV (89%), with every sign right. Most of that miss is from two shifts in SiO₂ between forms of opposite charge, which it made about 2.5 times too large.", "known_error": "In our tests in r²SCAN, a cell about twice as large moved 35 shifts at 16 charged defects by a mean 0.02 eV (1.5% of their mean size) and at most 0.08, and 12 shifts at 6 neutral ones by a mean 0.04 eV (6%) and at most 0.15, at a deep defect in silicon. A cutoff of 600 eV with harder PAW files for the light elements moved 20 shifts by a mean 0.01 eV (0.7%). Like atoms' core levels in the perfect cells differ by up to 0.04 eV, and mostly by under 0.01, so a shift of under 0.1 eV means little. Searching 61 defects again, with three times the random moves, found a lower state at 7 of their 183 stable charges (4%).", "notes": ["This PAW file for As freezes the shallow 3d shell that holds the hole, which can put its shifts off, above all beside O or F. "], "lines": [{"line": "As 3d", "atom": "As1", "which": "the defect's own As", "neighbours_in_r²SCAN": "4 Ga at 2.23 to 2.28 Å", "Bader_charge_in_r²SCAN_e": -0.91, "against": "the line of As_Ga(+2) in the same crystal", "shift_eV": {"r²SCAN": -4.11, "HSE06": -4.17, "PBEsol": -3.76}, "agreement_between_methods": "The three methods agree on the sign. They span 0.41 eV, or 10% of their mean size.", "parts_in_r²SCAN_eV": {"initial_state": -4.17, "screening": 0.06}, "alignment_and_images_included_in_r²SCAN_eV": 0.02, "reference_sites_in_r²SCAN": [{"neighbours": "4 N at 1.83 to 1.84 Å", "Bader_charge_e": 2.1}]}, {"line": "F 1s", "atom": "F2", "which": "the defect's own F", "neighbours_in_r²SCAN": "4 Ga at 2.14 to 2.28 Å", "Bader_charge_in_r²SCAN_e": -0.83, "against": "the line of F_N(+2) in the same crystal", "shift_eV": {"r²SCAN": -0.15, "HSE06": -0.15, "PBEsol": -0.15}, "agreement_between_methods": "The three methods agree on the sign. They span 0.00 eV, or 0% of their mean size.", "parts_in_r²SCAN_eV": {"initial_state": -0.1, "screening": -0.05}, "alignment_and_images_included_in_r²SCAN_eV": 0.05, "reference_sites_in_r²SCAN": [{"neighbours": "4 Ga at 2.19 to 2.28 Å", "Bader_charge_e": -0.83}]}, {"line": "Ga 2p", "atom": "Ga6", "which": "the Ga whose bonds the defect changes most, or one of several such, which is on or near a site of its own, 2.2 Å from the nearest part of the defect", "neighbours_in_r²SCAN": "2 N at 1.87 Å, 1 As at 2.23 Å and 1 F at 2.28 Å", "Bader_charge_in_r²SCAN_e": 1.38, "against": "the line of Ga in the perfect crystal", "shift_eV": {"r²SCAN": 1.43, "HSE06": 1.48, "PBEsol": 1.34}, "agreement_between_methods": "The three methods agree on the sign. They span 0.14 eV, or 10% of their mean size.", "parts_in_r²SCAN_eV": {"initial_state": 1.68, "screening": -0.25}, "alignment_and_images_included_in_r²SCAN_eV": 0.7, "reference_sites_in_r²SCAN": [{"neighbours": "4 N at 1.95 Å", "Bader_charge_e": 1.61}]}], "structure_in_r²SCAN": {"shape": "One As lies on a 4-fold site of N, with 4 Ga at 2.23 to 2.28 Å. One F lies on a 4-fold site of N, with 4 Ga at 2.14 to 2.28 Å. Those two atoms are 3.25 Å apart.", "largest_force_eV_per_Å": 0.03, "triplet_above_the_closed_shell_at_this_structure_and_k_point_eV": 2.9, "nearest_and_most_shifted_atoms": {"columns": "atom, x, y and z (Å from the defect's middle), Bader charge (e), and initial-state shift (eV; As 3d, F 1s, Ga 2p and N 1s) from its own site in the perfect crystal, or for one of the defect's own atoms from its reference", "rows": ["As1 -0.811 -0.469 1.326 -0.91 -4.17", "F2 0.811 0.470 -1.326 -0.83 -0.10", "Ga3 0.728 0.421 -3.466 +1.64 +1.45", "Ga4 0.735 2.491 -0.466 +1.62 +1.54", "Ga5 2.535 -0.616 -0.466 +1.62 +1.56", "Ga6 -1.122 -0.646 -0.878 +1.38 +1.68", "Ga7 1.005 0.573 2.148 +1.45 +0.96", "Ga8 -0.875 -2.607 2.119 +1.43 +0.72", "Ga9 -2.694 0.544 2.121 +1.43 +0.72", "N10 2.328 -0.514 -3.797 -1.60 +0.87", "N11 0.724 2.274 -3.798 -1.60 +0.86", "N12 2.331 3.172 -1.200 -1.60 +0.89", "N13 3.919 0.428 -1.204 -1.60 +0.90", "N14 -0.892 -0.513 -3.773 -1.62 +1.02", "N15 -0.875 3.148 -1.195 -1.60 +0.98", "N16 2.288 -2.339 -1.195 -1.60 +0.99"]}, "references": {"As_Ga(+2)": "One As lies on a 4-fold site of Ga, with 4 N at 1.83 to 1.84 Å.", "F_N(+2)": "One F lies on a 4-fold site of N, with 4 Ga at 2.19 to 2.28 Å."}, "primitive_cell_Å": ["3.1839 0.0000 0.0000", "-1.5920 2.7574 0.0000", "0.0000 0.0000 5.1846"], "supercell_matrix": [[3, -1, 1], [-2, -3, 2], [1, -2, -2]], "nearest_image_Å": 12.6}, "run_times": ["r²SCAN relaxation in VASP, with core levels and a triplet's single point, 3 runs (156 atoms): 820 to 1,497 s each on 16 vCPUs (AMD EPYC, Intel Xeon).", "r²SCAN relaxation of the perfect cell in VASP, with core levels (156 atoms): 701 s on 16 vCPUs (AMD EPYC).", "r²SCAN single point in VASP, and its Bader charges in critic2, 4 runs (156 atoms): 484 to 791 s each on 16 vCPUs (AMD EPYC).", "r²SCAN single points without a core hole and with each, in VASP, from a semilocal warm-up, 5 runs (156 atoms): 970 to 2,593 s each on 16 vCPUs (AMD EPYC).", "HSE06 single point without a core hole, in VASP, from a semilocal warm-up, 4 runs (156 atoms): 2,065 to 3,532 s each on 16 vCPUs (AMD EPYC).", "HSE06 single point with a core hole, in VASP, from a semilocal warm-up, 7 runs (156 atoms): 1,604 to 3,754 s each on 16 vCPUs (AMD EPYC, Intel Xeon).", "PBEsol single points without a core hole and with each, in VASP, from a semilocal warm-up, 5 runs (156 atoms): 443 to 1,893 s each on 16 vCPUs (AMD EPYC).", "PBEsol single point without a core hole, in VASP, from a semilocal warm-up (156 atoms): 181 s on 16 vCPUs (Intel Xeon)."]}